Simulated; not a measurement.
{"formula": "La15Mg4In", "space_group": "P4/mmm", "property": "orbital make-up of the electronic states", "method": {"name": "r²SCAN, with Löwdin's projections of the states", "program": "our DFT code", "known_error": "In our tests on 61 crystals, our DFT code and VASP agreed within 0.05 eV on a centre and 1 point on a share nine times in ten, but another choice of orbitals often changes a share by 10 to 60% of itself, and typically moves a centre by 0.1 eV, or by 0.3 for an early metal's d and 0.7 for a metal's p."}, "notes": ["Our DFT code projects the states on free atoms' orbitals, made orthogonal by Löwdin's method, and our own script averages over energy, so counts and shares are approximate.", "A shell's centre is the mean energy of the middle 80% of its filled states, over all its element's atoms, and its marks are the means around their 10% and 90% points. Its count includes its share of the bonds, so a formally empty shell has one too.", "Energies are from the Fermi level, and states are counted down to −12 eV, or −17 for La 5d, In 5s and In 5p. A shell may have gaps between its marks, so its centre is a mean and needn't be a level. Weight in a distant band can pull a mark far out, and the centre too.", "Densities of states are of both spins, and are converged to about 5%, except beside narrow peaks and in dips. Those at the Fermi level are averaged over about 0.1 eV, so beside a steep edge they take in its tail.", "The rest of the states lies in shells that aren't named, such as most elements' outer s, or in no orbital, as between the atoms. Most metals' empty p shells aren't projected on, so their neighbours' counts and shares take in part of that weight.", "The d shell of La is wide enough to take in part of the neighbours' states, so its weight in the filled states and at the Fermi level can be too high.", "The f shell of La is empty in the free atom, so its count is mixed in from other states, and its weight in the filled states and at the Fermi level depends much on the projection.", "These states are calculated without spin–orbit coupling, which would split In 5p."], "structure": {"cell": {"a": 5.12, "c": 25.609}, "sites": [["La", "1a", 0, 0, 0], ["La", "2e", 0, 0.5, 0.5], ["La", "2g", 0, 0, 0.2002], ["La", "2g", 0, 0, 0.3996], ["La", "4i", 0, 0.5, 0.0979], ["La", "4i", 0, 0.5, 0.2993], ["Mg", "2h", 0.5, 0.5, 0.1994], ["Mg", "2h", 0.5, 0.5, 0.3997], ["In", "1c", 0.5, 0.5, 0]], "relaxed_in": "r²SCAN", "starting_structure": "a calculated one from the Alexandria database"}, "values": {"filled_shells": {"La 5d": {"electrons_per_atom": 2.5, "centre_eV": -0.87, "lower_mark_eV": -2.3, "upper_mark_eV": -0.2}, "La 4f": {"electrons_per_atom": 0.1, "centre_eV": -0.61, "lower_mark_eV": -1.7, "upper_mark_eV": -0.1}, "In 5s": {"electrons_per_atom": 1.2, "centre_eV": -5.21, "lower_mark_eV": -5.5, "upper_mark_eV": -4.3}, "In 5p": {"electrons_per_atom": 2.1, "centre_eV": -1.25, "lower_mark_eV": -2.0, "upper_mark_eV": -0.4}}, "states_at_the_fermi_level_per_eV_per_atom": 1.24, "mean_states_per_eV_per_atom_in_ranges_from_the_fermi_level": {"−1.5 to 0 eV": 1.3, "−0.3 to 0 eV": 1.26, "0 to 0.3 eV": 1.39, "0 to 1.5 eV": 1.51}, "shares_at_the_fermi_level_percent": {"La 5d": 80, "La 4f": 7, "In 5p": 2, "the rest": 11}, "states_at_the_fermi_level_per_eV_per_atom_of_its_element": {"La 5d": 1.32, "La 4f": 0.11, "In 5s": 0.034, "In 5p": 0.55}}, "ground_state": {"method": "r²SCAN", "program": "our DFT code", "energy_above_hull_meV_per_atom": 34, "magnetic_order": "none"}, "notes_on_the_results": {"notes": ["Within 1.5 eV of the Fermi level the density of states, per eV and atom and averaged over about 0.1 eV, is highest (2.27) at +1.20 eV. Within 1.5 eV of the Fermi level it is lowest (0.64) at the lower end of that range."]}, "run_times": {"this_property": ["Our DFT code, r²SCAN single point with density of states (20 atoms, 147 k-points, 507-point k-mesh for the density of states): 83 s on 16 vCPUs (Intel Xeon)."]}}